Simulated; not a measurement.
{"formula": "MgFeGe", "space_group": "Pnma", "property": "band gap", "method": {"name": "HSE06, without phonons or spin–orbit coupling", "program": "dft", "known_error": "In our tests HSE06 closed several narrow gaps, of up to 0.3 eV, and an optical one of 0.75 eV. A zero can also be false where the real crystal has a lower symmetry."}, "notes": ["The remaining notes are on the crystal's structure and ground state.", "r²SCAN puts the magnetic metals Cr, Fe and Co too low in energy beside many of their compounds, so one that has been made can seem unstable, most of all where that element is among its competing phases.", "r²SCAN can give a metal moments that are too large, or that the real one lacks, and can choose the wrong order."], "caution": "The crystal's structure or ground state is in some doubt; see the notes after the results.", "structure": {"cell": {"a": 6.74, "b": 3.963, "c": 7.305}, "sites": [["Mg", "4c", 0.0183, 0.25, 0.1756], ["Fe", "4c", 0.1244, 0.25, 0.5495], ["Ge", "4c", 0.2698, 0.25, 0.8712]], "relaxed_in": "r²SCAN", "starting_structure": "a guess, made by putting other elements into another crystal's structure, and relaxing or resizing it with learned potentials"}, "values": {"band_gap_eV": 0.0}, "ground_state": {"method": "r²SCAN", "program": "dft", "energy_above_hull_meV_per_atom": 104, "band_gap_eV": 0.0, "magnetic_order": "antiferromagnetic"}, "notes_on_the_results": {"notes": ["The valence and conduction bands overlap, by at least 0.40 eV.", "The remaining notes are on the crystal's structure and ground state.", "Another structure of this formula, one built by analogy with a form of MgCoGe, in space group P4/nmm, lies 61 meV per atom below the crystal.", "In its magnetic order, a distortion strains the crystal by up to 2.7% and shifts atoms by up to 0.09 Å, which is averaged out in the structure that is given."]}, "run_times": {"this_property": ["HSE06 single point with band energies (24 atoms, 54 k-points, bands at 14 k-points, spin-polarised): 4.6 min on 32 vCPUs (Intel Xeon).", "HSE06 single point (24 atoms, 54 k-points, spin-polarised): 2.0 min on 32 vCPUs (Intel Xeon).", "Together these used 3.5 vCPU-hours."]}}